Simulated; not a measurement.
{"formula": "RuSbS", "space_group": "P2_1/c", "property": "point defect", "of": {"defect": "Ru vacancy"}, "method": {"name": "HSE06 supercell at one k-point, with the atoms held where r²SCAN left them after a search in PBEsol, and corrected for its size", "program": "VASP 6.6.1, with our DFT code for the band gap and the permittivities, and pydefect 0.10.1 for the correction"}, "notes": ["Charges from +2 to −4 were calculated, in a supercell of 72 atoms whose images lie 11.7 Å apart. There, at one mean-value k-point, away from Γ, VASP relaxed 18 defect structures with PBEsol, and then, with r²SCAN, the best at each charge that the defect held. A relaxation stops, often at its first step in the second functional, once it is predicted to gain under 4 meV more in the first or 8 meV in the second, and that gain is counted. One that runs out of steps may have up to 50 meV left. The size correction (after Kumagai and Oba) uses a static permittivity of 26 to 28 by axis.", "VASP then ran HSE06 on seven of the defect's structures and on the perfect cell, with the atoms held. Those are the states that were stable in r²SCAN or might become so, and the hybrid hasn't tested any other charge. The valence-band top is the perfect cell's highest level, moved by r²SCAN's step from its k-point to the true top, and the gap of 1.5 eV is HSE06's by our DFT code. These values leave out spin–orbit coupling, which hardly changes the ground state's gap."], "caution": "Some of these results are doubtful; see the notes after them.", "structure": {"cell": {"a": 6.221, "b": 6.158, "c": 6.232, "beta": 111.59}, "sites": [["Ru", "4e", 0.204, 0.0124, 0.1974], ["Sb", "4e", 0.3506, 0.6287, 0.1291], ["S", "4e", 0.1471, 0.1321, 0.8204]], "relaxed_in": "r²SCAN", "starting_structure": "a calculated one from the Materials Project"}, "values": {"host_band_gap_eV": 1.54, "stable_charges": [1, 0, -1, -2, -3], "further_charges_may_be_stable": true, "transition_levels": [{"charges": "+1/0", "above_valence_band_eV": null, "below_conduction_band_eV": null}, {"charges": "0/-1", "above_valence_band_eV": 0.76, "below_conduction_band_eV": 0.78}, {"charges": "-1/-2", "above_valence_band_eV": 0.92, "below_conduction_band_eV": 0.62}, {"charges": "-2/-3", "above_valence_band_eV": 1.3, "below_conduction_band_eV": 0.24}]}, "ground_state": {"method": "r²SCAN", "program": "our DFT code", "energy_above_hull_meV_per_atom": 0, "magnetic_order": "none"}, "repeats": [{"of": "the study of a defect in HSE06", "report": ["Where the record gives no value, any figure that this repeat has for it isn't a value either.", "Our DFT code repeated one HSE06 run for each charge that counts, on the structure that was picked from VASP's runs, with its own PAW files. Counting from the valence-band top, it has (+2/+1) at 0.35 eV (0.34 eV); (+1/0) at 0.60 eV (0.60 eV); (0/−1) at 0.75 eV (0.76 eV); (−1/−2) at 0.92 eV (0.92 eV); (−2/−3) at 1.28 eV (1.30 eV); (−3/−4) at 1.48 eV (1.50 eV). VASP's values are in brackets. The gap, the step from the supercell's k-point to the true valence-band top and the permittivity weren't repeated. Our DFT code's orbitals weren't examined, so VASP's runs decide which states count."], "run_times": {"this_calculation": ["Our DFT code, HSE06 single point, 8 runs (1 k-point): from 2.0 min (72 atoms) to 8.9 min (71 atoms, spin-polarised, charged cell) on 16 vCPUs, summing to 37 min.", "pydefect, finite-size charge corrections, 6 runs: 2 to 3 s each on 4 vCPUs (AMD EPYC), summing to 15 s.", "Our DFT code, r²SCAN single point with band energies (12 atoms, 96 k-points, bands at 26 k-points): 31 s on 4 vCPUs (Intel Xeon).", "Together these used 9.9 vCPU-hours."]}}], "notes_on_the_results": {"notes": ["A carrier that is widely spread in r²SCAN isn't shown to be localised in the hybrid. In so small a cell its exchange with itself and the size correction then make its level too deep, so that isn't settled.", "A charge of +2 or −4 isn't counted, since its last carriers may belong to the host, and stay near the defect only in so small a cell. But it may be a real state of the defect.", "As the Fermi level rises through the gap, the defect's charge seems to go from +2 to +1, then 0, then −1, then −2, then −3, then −4. (+2/+1) isn't settled, and came out 0.34 eV above the valence-band top and 1.20 eV below the conduction-band bottom. (+1/0) isn't settled, and came out 0.60 eV above the valence-band top and 0.94 eV below the conduction-band bottom. (0/−1) lies 0.76 eV above the valence-band top and 0.78 eV below the conduction-band bottom. (−1/−2) lies 0.92 eV above the valence-band top and 0.62 eV below the conduction-band bottom. (−2/−3) lies 1.30 eV above the valence-band top and 0.24 eV below the conduction-band bottom. (−3/−4) isn't settled, and came out 1.50 eV above the valence-band top and 0.04 eV below the conduction-band bottom.", "Counting from the valence-band top, the study from r²SCAN's energies, in the same gap, has (+1/0) at 0.34 eV; (0/−1) at 0.89 eV; (−1/−2) at 1.00 eV. Not all of that study's levels are settled.", "At a charge of 0, its 3 nearest S (at first 2.32 to 2.39 Å away) move about 0.05 Å outwards, its 3 nearest Sb (at first 2.62 to 2.67 Å away) move about 0.05 Å inwards, and its nearest Ru (at first 2.82 Å away) moves about 0.05 Å outwards. At a charge of −1, with one unpaired electron and 43% of the atoms' spin on one Ru, its 3 nearest S (at first 2.32 to 2.39 Å away) move about 0.05 Å outwards, its 3 nearest Sb (at first 2.62 to 2.67 Å away) move about 0.05 Å inwards, and its nearest Ru (at first 2.82 Å away) moves about 0.05 Å outwards. At a charge of +1, with one unpaired electron and 36% of the atoms' spin on one Sb and one Ru, its 3 nearest S (at first 2.32 to 2.39 Å away) move about 0.05 Å outwards, its 3 nearest Sb (at first 2.62 to 2.67 Å away) move by under 0.05 Å on average, and its nearest Ru (at first 2.82 Å away) moves by under 0.05 Å on average. At a charge of −2, its 3 nearest S (at first 2.32 to 2.39 Å away) move by under 0.05 Å on average, its 3 nearest Sb (at first 2.62 to 2.67 Å away) move about 0.05 Å inwards, and its nearest Ru (at first 2.82 Å away) moves about 0.05 Å outwards. At a charge of +2, its 3 nearest S (at first 2.32 to 2.39 Å away) move about 0.05 Å outwards, its 3 nearest Sb (at first 2.62 to 2.67 Å away) move about 0.05 Å outwards, and its nearest Ru (at first 2.82 Å away) moves by under 0.05 Å on average.", "This method has missed carriers that trap themselves on low-spin Co in its oxides, so it may miss one on Ru here, and a level near a band edge may in truth be deeper. That near the conduction-band bottom, and at so high a charge, (−2/−3) and (−3/−4) may not lie in the gap at all, given the error of the correction for the cell's size.", "The study in r²SCAN has these doubts, which the hybrid hasn't tested. Two or more of the vacancy's holes can bond the anions around it in many ways, and the search began from few of those. In our tests on cations' vacancies a wider one lowered some states by over 1 eV, and changed the stable charges of 25 of 38, mostly by adding a positive one low in the gap. So at the charges that hold that many holes the energy may be too high, and a stable charge or a level may be missing or wrong.", "In r²SCAN another spin lay about as low at a charge of 0. The hybrid wasn't run with that spin, so such a charge may be more stable than it seems here.", "The charge −1 is stable by only 0.08 eV, which is within this method's error, so it may not be stable at all.", "The remaining notes are on the crystal's structure and ground state.", "Without spin–orbit coupling, a narrow gap in r²SCAN of a compound of Sb, Te, Hg or Tl can be too wide as well as too narrow."], "on_the_method": {"known_error": "This sort of defect wasn't checked systematically, but donors' levels deeper than 0.1 eV were 0.3 eV from measured ones on average, and anion vacancies' 0.5 eV."}}, "run_times": {"this_property": ["Our DFT code, r²SCAN single point (12 atoms, 40 k-points): 8 s on 4 vCPUs (Intel Xeon).", "Our DFT code, HSE06 single point with band energies (12 atoms, 72 k-points, bands at 6 k-points): 2.6 min on 16 vCPUs (Intel Xeon).", "Our DFT code, r²SCAN single point with band energies (12 atoms, 96 k-points, bands at 4 k-points): 9 s on 4 vCPUs (Intel Xeon).", "Our DFT code, r²SCAN DFPT Γ-point phonons, permittivity and Born charges with their ground state (12 atoms, 5×5×5 k-mesh, further k-points of its own for the field's response): 84 s on 16 vCPUs (AMD EPYC).", "pydefect, finite-size charge corrections, 28 runs: 2 to 3 s each on 4 vCPUs, summing to 67 s.", "Its runs, timed or not, include those on the perfect crystal, and the semilocal search for the defect's structures."]}}